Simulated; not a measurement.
{"formula": "Ce3(BO3)2Cl3", "space_group": "P6_3/m", "property": "a calculation that gave no result", "of": {"calculation": "the phonons' Boltzmann equation", "settings": {"functional": "r2SCAN+U", "temperature": 300, "grain": 100}}, "method": {"name": "the phonons' Boltzmann equation, for the crystal as relaxed in r²SCAN+U (U = 1 eV on Ce)", "program": "dft"}, "notes": ["The remaining notes are on the crystal's structure and ground state.", "In our tests on UO₂, CeO₂ and CeF₃, the gap in r²SCAN+U was about 1 to 3 eV too narrow (against the measured gaps in Chen and Kaltsoyannis, J. Phys. Chem. C 126, 11426, 2022; Lukens et al., Chemical Science, 2023; and Itoh et al., Journal of Luminescence, 2009).", "r²SCAN+U can choose the wrong magnetic order, or give one to a crystal that really has none."], "caution": "The crystal's structure or ground state is in some doubt; see the notes after the results.", "structure": {"cell": {"a": 9.243, "c": 5.812}, "sites": [["Ce", "6h", 0.0494, 0.3871, 0.25], ["B", "4f", "1/3", "2/3", 0.5142], ["O", "12i", 0.1707, 0.6314, 0.0007], ["Cl", "6h", 0.2411, 0.2045, 0.25]], "relaxed_in": "r²SCAN+U (U = 1 eV on Ce)", "starting_structure": "a measured one from the Crystallography Open Database"}, "ground_state": {"method": "r²SCAN+U", "program": "dft", "energy_above_hull_meV_per_atom": 8, "magnetic_order": "ferromagnetic", "kind_of_order_is_decided_in_this_method": false}, "notes_on_the_results": {"notes": ["It was stopped before it finished.", "The remaining notes are on the crystal's structure and ground state.", "The magnetic order is undecided, since the lowest states are too close to rank with confidence."]}, "run_times": {"this_calculation": ["Drawing of randomly displaced supercells: 5 s on 4 vCPUs (Intel Xeon).", "PBEsol+U single point, 2 runs (28 atoms, 36 k-points, spin-polarised): 88 s to 1.8 min each on 4 vCPUs (AMD EPYC).", "PBEsol+U search for the lowest filling of the orbitals (28 atoms, 12 k-points, spin-polarised, light settings): 5.1 min on 4 vCPUs (AMD EPYC).", "r²SCAN+U single point, with its SCF unconverged, 43 runs (spin-polarised): from 8.7 min (112 atoms, 4 k-points) to 40 min (84 atoms, 18 k-points) on 16 vCPUs (AMD EPYC), summing to 16 h.", "r²SCAN+U single point, with its SCF unconverged, 3 runs (140 atoms, spin-polarised): from 28 min (2×2×2 k-mesh) to 48 min (12 k-points) on 32 vCPUs (AMD EPYC), summing to 1.9 h.", "r²SCAN+U single point, 8 runs (spin-polarised): from 16 min (84 atoms, 2×2×2 k-mesh) to 66 min (112 atoms, 3 k-points) on 16 vCPUs (AMD EPYC), summing to 5.8 h.", "r²SCAN+U single point, 30 runs (spin-polarised): from 32 min (84 atoms, 2×2×2 k-mesh) to 2.2 h (140 atoms, 4 k-points) on 32 vCPUs, summing to 35 h.", "PBEsol+U relaxation, 2 runs (28 atoms, spin-polarised): 2.6 min (112 k-points, 2 steps) and 6.0 min (36 k-points, 14 steps) on 16 vCPUs (AMD EPYC).", "PBEsol+U single point with band energies, 2 runs (28 atoms, 112 k-points, spin-polarised): 90 s (bands at 54 k-points) and 2.0 min (bands at 50 k-points) on 16 vCPUs (AMD EPYC).", "PBEsol+U DFPT permittivity and Born charges with their ground state (28 atoms, 36 k-points, 96-point k-mesh for the field's response in a reduced basis, spin-polarised): 6.0 min on 16 vCPUs (AMD EPYC).", "Together these used 1521 vCPU-hours."]}}